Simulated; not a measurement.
{"formula": "Fe2HfSnO6", "space_group": "P1", "property": "Mössbauer parameters", "of": {"nucleus": "119Sn"}, "method": {"name": "r²SCAN", "program": "dft", "known_error": "In our tests its isomer shifts missed 27 measured ones by 0.12 mm/s on average, and its splittings were typically a quarter off, and too large for tin(II)."}, "notes": ["The parameters are for atoms at rest. Velocities are for the γ ray of 23.87 keV. They are calculated without the U, on the structure and in the magnetic order that r²SCAN+U gave. The splitting has the sign of eQVzz, for the excited level's tabulated quadrupole moment Q of −132 mb (Stone, IAEA, INDC(NDS)-0833, 2021).", "The hyperfine field rests on the calculated magnetic order, leaves out its orbital and dipolar parts, and isn't given as a value. At Sb in Pd₂MnSb it was 15% too large (Phys. Rev. C 13, OSTI 7362589).", "The isomer shift is against CaSnO₃ or SnO₂, from the density at the nucleus by a straight line that is fitted to the measured shifts of 27 sites. How well it ranks similar crystals hasn't been tested.", "Spin–orbit coupling is left out, which can move the gradients at and beside Hf and Sn. In our tests it moved some heavy elements' by next to nothing, and Bi's in Bi₂Se₃ by over half.", "The gradients are those of the magnetic state, whose order, uneven filling of the orbitals or slight distortion can give a site a gradient or an asymmetry that the structure's symmetry forbids.", "The remaining notes are on the crystal's structure and ground state.", "In our tests on oxides, the gap in r²SCAN with a U missed measured ones by 0.5 eV on average, and was about as often too wide as too narrow.", "r²SCAN+U can choose the wrong magnetic order, or give one to a crystal that really has none."], "caution": "The crystal's structure or ground state is in some doubt; see the notes after the results.", "structure": {"cell": {"a": 5.285, "b": 5.34, "c": 5.64, "alpha": 61.88, "beta": 62.25, "gamma": 60.59}, "sites": [["Fe", "1a", 0, 0, 0], ["Fe", "1a", 0.4991, 0.5002, 0.5089], ["Hf", "1a", 0.2154, 0.2005, 0.3702], ["Sn", "1a", 0.7098, 0.7017, 0.8765], ["O", "1a", 0.0895, 0.8137, 0.6639], ["O", "1a", 0.3274, 0.5838, 0.1792], ["O", "1a", 0.4103, 0.0816, 0.6842], ["O", "1a", 0.6028, 0.9247, 0.1608], ["O", "1a", 0.8142, 0.4233, 0.6647], ["O", "1a", 0.9273, 0.3187, 0.1628]], "relaxed_in": "r²SCAN+U (U = 2.5 eV on Fe)", "starting_structure": "a calculated one from the Alexandria database"}, "values": {"sites": {"Sn": {"isomer_shift_mm_per_s": 0.18, "quadrupole_splitting_mm_per_s": -0.32, "Vzz_1e21_V_per_m2": 3.51, "asymmetry": 0.75, "Vzz_axis": "at 87° to its shortest bond (to O)", "contact_hyperfine_field_T": null}}}, "ground_state": {"method": "r²SCAN+U", "program": "dft", "energy_above_hull_meV_per_atom": 35, "magnetic_order": "ferrimagnetic"}, "notes_on_the_results": {"notes": ["At Sn the calculation gives a contact hyperfine field of size 3.0 T.", "By Löwdin's projections, Sn's valence shell holds 0.85 s and 1.51 p electrons, of which the p orbital along the axis of Vzz holds 0.50 electrons, and the two across it 0.51 each on average. These counts move charge from anions to cations, so they compare only between sites with like neighbours, and to about 0.03 electron. In our tests an imbalance of under 0.2 electron followed the gradient poorly. In a few test crystals an s electron was worth about +3.6 mm/s of shift, and a p electron −0.4.", "The remaining notes are on the crystal's structure and ground state.", "The lowest calculated mixture of competing phases rests on the fitted energy of Fe, with which that metal's compounds are usually off by 0.1 eV for each of its atoms, and seldom by over 0.3. Alloys and other metal-rich compounds of Fe are left out in r²SCAN+U, and one of them might lower the mixture.", "Its opposed Fe moments are equal, as in an antiferromagnet, and it counts as ferrimagnetic only because no symmetry relates their sites.", "The electrons with a U may settle in several states, and this is the lowest that a search found in this cell."]}, "run_times": {"this_property": ["r²SCAN single point (10 atoms, 100 k-points, spin-polarised): 63 s on 4 vCPUs (AMD EPYC).", "r²SCAN single point, 2 runs (10 atoms, 7×7×7 k-mesh, spin-polarised): 58 to 59 s each on 16 vCPUs (AMD EPYC).", "r²SCAN single point with electric field gradients (10 atoms, 7×7×7 k-mesh, spin-polarised): 56 s on 16 vCPUs (AMD EPYC).", "Together these used 50 vCPU-minutes."]}}